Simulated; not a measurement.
{"formula": "C9H11NO4S", "space_group": "P2_1", "property": "Bader charges", "method": {"name": "r²SCAN+rVV10, with Bader's analysis of the density", "program": "our DFT code", "known_error": "In our tests on over 100 crystals, our DFT code's and VASP's mean charges of an element differed by 0.01 e in the median, and by about 0.3 e at most, in perchlorates, where our DFT code's match a calculation with all the electrons."}, "notes": ["Sites are numbered by element in the order of the structure's list, and are given only where an element's atoms differ by 0.05 e or more.", "A Bader charge is not an oxidation state: in a salt it's usually smaller, and in an alloy it also counts how the atoms share the space.", "Our own script averages the atoms' charges, and gives any maximum of the density on a bond between two like atoms of a non-metal or metalloid to those atoms.", "The remaining notes are on the crystal's structure and ground state.", "In a crystal of molecules, the gap in r²SCAN+rVV10 was typically 35 to 45% narrower than by G₀W₀ in our tests."], "values": {"mean_charges_e": {"C": 0.23, "H": 0.12, "O": -1.29, "N": -1.42, "S": 3.19}, "charges_of_unlike_sites_e": {"C1": 0.41, "C2": -0.02, "C3": -0.04, "C4": -0.01, "C5": 1.65, "C6": -0.03, "C7": -0.21, "C8": -0.02, "C9": 0.37, "H1": 0.06, "H2": 0.08, "H3": 0.06, "H4": 0.05, "H5": 0.06, "H6": 0.09, "H7": 0.08, "H8": 0.15, "H9": 0.07, "H10": 0.09, "H11": 0.5, "O1": -1.16, "O2": -1.24, "O3": -1.38, "O4": -1.39}, "mean_basin_volumes_Å3": {"C": 10.0, "H": 6.1, "O": 16.2, "N": 12.7, "S": 5.5}}, "structure": {"cell": {"a": 9.62, "b": 4.896, "c": 10.539, "beta": 100.78}, "sites": [["C", "2a", 0.0386, 0, 0.1344], ["C", "2a", 0.1302, 0.107, 0.5876], ["C", "2a", 0.1743, 0.1084, 0.4691], ["C", "2a", 0.1934, 0.9318, 0.685], ["C", "2a", 0.2643, 0.1304, 0.1015], ["C", "2a", 0.2809, 0.9328, 0.447], ["C", "2a", 0.3004, 0.7574, 0.6619], ["C", "2a", 0.345, 0.7558, 0.5437], ["C", "2a", 0.3831, 0.3323, 0.1412], ["H", "2a", -0.0137, 1.0092, 0.0335], ["H", "2a", 0.0341, 0.5636, 0.8044], ["H", "2a", 0.0476, 0.2456, 0.6044], ["H", "2a", 0.0772, 0.7933, 0.1587], ["H", "2a", 0.126, 0.2486, 0.3941], ["H", "2a", 0.1639, 0.9358, 0.7793], ["H", "2a", 0.3163, 0.9328, 0.3553], ["H", "2a", 0.3525, 0.5236, 0.0907], ["H", "2a", 0.3937, 0.3767, 0.2444], ["H", "2a", 0.4279, 0.6173, 0.5277], ["H", "2a", 0.4321, 0.8676, 0.9412], ["O", "2a", 0.1553, 0.1899, 0.1588], ["O", "2a", 0.2642, 0.9396, 0.0284], ["O", "2a", 0.2766, 0.4398, 0.854], ["O", "2a", 0.4754, 0.3597, 0.7358], ["N", "2a", 0.4865, 0.7355, 0.893], ["S", "2a", 0.3837, 0.5434, 0.7884]], "relaxed_in": "r²SCAN+rVV10", "starting_structure": "a measured one from the Crystallography Open Database"}, "ground_state": {"method": "r²SCAN+rVV10", "program": "our DFT code", "energy_above_hull_meV_per_atom": 233, "magnetic_order": "none"}, "notes_on_the_results": {"notes": ["The remaining notes are on the crystal's structure and ground state.", "Its volume ends 8% smaller than in the measured structure from which it began. The calculation leaves out thermal and zero-point expansion."]}, "run_times": {"this_property": ["Our DFT code, r²SCAN+rVV10 single point with Bader charges (52 atoms, 80 k-points): 32 s on 16 vCPUs (AMD EPYC)."]}}